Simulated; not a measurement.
{"material": "amorphous SiO₂/largely crystalline HfO₂ with an oxide layer of 75% B and 25% Hg", "family": "dipole layers between amorphous silica and largely crystalline hafnia", "design": {"dopant": "Hg", "codopant": "B", "share": 75}, "added_cations_1e14_per_cm2": {"B": 5.44, "Hg": 1.81}, "method": "Learned potentials made this structure. NEP89 quenched the two films, and PET-MAD relaxed them, and then, with every mass set to 25 u, melted the middle of the stack at 5000 K, held it at 3200 K for 4.5 ps, cooled it to 1400 K in 9 ps and then to 100 K, and relaxed it. r²SCAN at 500 eV (PAW, Γ point, dipole correction) then relaxed it for up to 12 steps, towards 0.12 eV/Å. Atoms tagged 0 stayed where the potentials put them, and those tagged 2 moved as one body. The undoped stacks' and crystalline oxides' values were calculated beforehand in the DFT code, with the same PAW files. A threshold shift is the vacuum step of a blank, which is the same stack with a layer of HfO₂, less this stack's.", "check_against_measurements": "This method missed its check: for six elements, differences between mean shifts were 0.32 V off, where 0.25 was allowed and predicting no change gives 0.44. That supports a large change's direction, and not its size. The other quantities are unchecked. No measured shift was compared for B. No measured shift was compared for Hg.", "limits": "There is no silicon channel, gate metal or fixed charge, and the layer was put at the interface by hand. The potentials have no explicit long-range electrostatics. PET-MAD's energies favour large dipoles more than r²SCAN's do, so it probably exaggerates differences between layers. The slab's free faces can set its gap. The melt's height is fixed by an assumed volume for each oxide, which the added thickness mostly repeats.", "note": "This is one small glass. Its step scatters from glass to glass by 0.6 to 1.2 V, depending on the layer, so only the mean of many is a prediction. A state's shares are as the DFT code divides it among the atoms, and another division would give other shares.", "zero_of_the_shifts": "The blank only adds HfO₂ to HfO₂, which should shift nothing, yet its vacuum step lies 0.26 ± 0.05 V from that of the stack with no layer, for an unknown cause. So the zero of these shifts is unsure by about that much, and those from the blank were mostly more negative than the measured ones.", "threshold_shift_of_all_cells_V": {"mean": -0.563, "standard_error": 0.1, "cells": 96, "mean_from_the_stack_with_no_layer": -0.303}, "r2SCAN": {"vacuum_step_hafnia_less_silica_eV": -0.792, "slab_gap_eV": 1.299, "highest_filled_state_shares": {"Si": 0.0, "O": 0.96, "Hf": 0.04, "Hg": 0.0, "B": 0.0}, "lowest_empty_state_shares": {"Si": 0.01, "O": 0.43, "Hf": 0.03, "Hg": 0.52, "B": 0.01}, "threshold_shift_V": -1.125, "largest_force_left_eV_per_angstrom": 0.339, "dopants": {"B": {"effective_coordination_number": 3.11, "oxygen_bond_angstrom": 1.385, "share_of_its_oxygens_on_Si": 0.12, "share_of_its_oxygens_on_Hf": 0.88}, "Hg": {"effective_coordination_number": 2.74, "oxygen_bond_angstrom": 2.212, "share_of_its_oxygens_on_Si": 0.2, "share_of_its_oxygens_on_Hf": 0.8}}, "Si_O_Si_bridges": 46, "oxygens_on_one_Si": 4, "O_O_bonds": 0}, "structure_from_the_learned_potentials": {"cell_angstrom": [10.5, 10.5, 29.0], "elements": "Si Si O O Si O Si O O O O O Si O O O Si O O O O Si O O Si O O O O O Si O O O O O O Si O O Si O O O Si O O O O O O Si O Si O O O Si O Si Si O Si Si Si Si Si O Si O Si O O O O Hf O Hf O O Hf O O Hf Hf Hf O Hf Hf O Hf O O O O O O O O Hf Hf O O O Hf Hf O Hf O O O O O Hf O O Hf Hf O O O Hf O O O O O Hf O O O Hf Hf O O O O Hf Hf Hf O O O O Hg O O Hg O O O O B O O O O B B B O B B", "tags": "1110110010101001010011110011100110001110111001110010000001111010000001102221222211111211211112222121222122122211211222111121112111222122112121211111111111111111111", "positions_angstrom": [[9.81, 7.565, 11.764], [9.838, 4.641, 11.466], [9.49, 7.645, 10.17], [8.092, 8.083, 7.91], [0.209, 2.834, 9.276], [8.515, 8.04, 12.62], [3.524, 4.917, 7.935], [3.116, 3.634, 6.991], [2.337, 9.21, 10.7], [4.098, 6.416, 5.444], [4.131, 3.118, 11.491], [0.769, 2.7, 6.014], [2.05, 8.71, 12.244], [2.774, 8.664, 6.414], [2.64, 6.227, 7.576], [7.728, 1.432, 9.799], [5.498, 5.743, 6.076], [0.109, 4.276, 10.057], [1.29, 6.825, 5.488], [4.812, 10.078, 6.008], [4.911, 8.681, 10.056], [4.485, 4.527, 10.765], [10.358, 6.05, 12.055], [3.992, 0.47, 11.034], [6.309, 0.128, 6.202], [5.06, 5.32, 7.582], [5.257, 6.278, 16.911], [4.566, 5.598, 11.93], [3.434, 4.704, 9.535], [6.863, 2.955, 7.645], [2.055, 2.389, 6.971], [5.207, 2.005, 9.433], [2.745, 7.252, 12.277], [10.346, 6.828, 7.829], [1.585, 2.335, 8.529], [8.13, 5.674, 8.923], [0.879, 1.293, 13.123], [7.518, 0.743, 11.279], [6.234, 1.556, 11.898], [6.619, 6.899, 6.02], [10.246, 1.805, 12.106], [0.075, 1.755, 10.487], [6.809, 7.023, 10.648], [3.594, 10.123, 8.443], [2.75, 7.057, 6.183], [8.228, 4.811, 11.322], [5.974, 4.54, 10.105], [7.046, 9.695, 11.149], [6.418, 1.572, 5.442], [9.166, 7.465, 5.588], [8.843, 0.952, 12.166], [3.431, 10.082, 6.836], [10.021, 4.987, 6.077], [7.791, 7.989, 6.302], [2.642, 0.963, 6.472], [6.151, 4.342, 5.468], [6.517, 0.387, 7.787], [4.212, 6.886, 12.837], [0.441, 8.592, 12.247], [3.688, 9.742, 10.015], [4.882, 1.784, 11.02], [9.66, 3.036, 7.998], [7.234, 5.514, 10.268], [9.029, 7.041, 8.749], [10.364, 6.546, 6.218], [6.956, 3.012, 6.012], [6.589, 1.735, 8.672], [8.534, 3.008, 5.615], [9.867, 3.431, 6.423], [7.337, 1.153, 16.648], [6.089, 8.382, 11.137], [7.341, 9.453, 5.749], [5.96, 7.342, 23.551], [8.353, 9.091, 21.544], [3.153, 0.341, 23.499], [0.203, 1.965, 19.385], [5.631, 2.092, 21.74], [9.77, 0.338, 22.029], [5.96, 0.342, 23.552], [3.103, 9.092, 21.542], [2.644, 5.66, 19.544], [3.326, 8.297, 17.145], [3.049, 2.512, 17.082], [3.468, 2.212, 19.254], [1.359, 3.791, 17.008], [7.104, 9.091, 23.129], [9.57, 7.453, 19.976], [5.862, 6.138, 18.674], [4.518, 7.342, 22.025], [3.023, 5.191, 17.698], [2.579, 9.199, 18.805], [2.572, 9.471, 13.564], [8.317, 9.483, 14.55], [5.631, 5.591, 21.739], [3.102, 2.093, 21.542], [0.711, 0.338, 23.555], [3.102, 5.595, 21.542], [1.887, 0.784, 19.32], [8.401, 3.842, 23.503], [9.194, 5.654, 19.152], [1.856, 5.589, 23.13], [5.96, 3.843, 23.553], [0.381, 9.09, 21.742], [1.78, 5.183, 15.602], [7.105, 5.591, 23.13], [1.856, 2.089, 23.13], [0.154, 5.238, 17.838], [7.105, 2.09, 23.13], [0.71, 3.84, 23.558], [3.151, 3.841, 23.498], [6.708, 10.376, 19.274], [9.741, 3.847, 19.945], [8.352, 2.092, 21.545], [8.913, 0.434, 15.761], [4.369, 6.915, 19.792], [3.152, 7.342, 23.501], [9.768, 7.339, 22.03], [4.519, 3.842, 22.025], [4.364, 0.187, 19.794], [1.775, 3.488, 19.203], [1.855, 7.475, 19.435], [3.356, 6.507, 16.145], [0.38, 5.589, 21.743], [1.548, 7.622, 15.418], [2.591, 1.26, 14.994], [9.701, 4.412, 15.49], [0.38, 2.09, 21.745], [0.024, 6.288, 15.806], [4.274, 4.003, 19.908], [9.623, 0.311, 19.932], [0.712, 7.339, 23.554], [1.857, 9.088, 23.129], [9.768, 3.839, 22.03], [0.492, 0.27, 15.28], [8.401, 7.342, 23.504], [8.402, 0.34, 23.502], [7.467, 4.805, 18.472], [8.258, 9.181, 19.432], [4.52, 0.343, 22.027], [2.132, 9.524, 15.543], [5.631, 9.092, 21.739], [7.238, 7.486, 18.929], [8.352, 5.593, 21.545], [10.438, 2.292, 17.51], [5.52, 0.249, 14.646], [0.788, 2.749, 15.065], [5.338, 8.058, 12.54], [7.376, 2.926, 17.578], [9.279, 7.298, 14.677], [4.227, 6.58, 14.385], [10.059, 3.396, 12.458], [3.227, 0.179, 16.936], [10.199, 8.771, 17.474], [9.128, 9.666, 17.549], [0.958, 9.315, 17.537], [9.02, 2.186, 14.793], [9.895, 7.471, 17.339], [5.581, 0.602, 19.166], [9.923, 3.152, 15.047], [8.694, 8.292, 13.985], [5.403, 1.815, 18.59], [1.154, 1.432, 14.544], [2.988, 1.368, 16.333]]}, "structure_after_r2SCAN": {"cell_angstrom": [10.5, 10.5, 29.0], "elements": "Si Si O O Si O Si O O O O O Si O O O Si O O O O Si O O Si O O O O O Si O O O O O O Si O O Si O O O Si O O O O O O Si O Si O O O Si O Si Si O Si Si Si Si Si O Si O Si O O O O Hf O Hf O O Hf O O Hf Hf Hf O Hf Hf O Hf O O O O O O O O Hf Hf O O O Hf Hf O Hf O O O O O Hf O O Hf Hf O O O Hf O O O O O Hf O O O Hf Hf O O O O Hf Hf Hf O O O O Hg O O Hg O O O O B O O O O B B B O B B", "tags": "1110110010101001010011110011100110001110111001110010000001111010000001102221222211111211211112222121222122122211211222111121112111222122112121211111111111111111111", "positions_angstrom": [[9.776, 7.368, 11.77], [9.764, 4.477, 11.466], [9.503, 7.557, 10.19], [8.092, 8.083, 7.91], [0.191, 2.78, 9.237], [8.426, 7.81, 12.533], [3.524, 4.917, 7.935], [3.116, 3.634, 6.991], [2.183, 9.182, 10.633], [4.098, 6.416, 5.444], [4.108, 3.071, 11.478], [0.769, 2.7, 6.014], [1.989, 8.505, 12.11], [2.774, 8.664, 6.414], [2.64, 6.227, 7.576], [7.68, 1.404, 9.822], [5.498, 5.743, 6.076], [0.106, 4.167, 10.102], [1.29, 6.825, 5.488], [4.812, 10.078, 6.008], [4.721, 8.554, 10.135], [4.49, 4.476, 10.752], [10.313, 5.855, 12.116], [3.884, 0.419, 11.01], [6.309, 0.128, 6.202], [5.06, 5.32, 7.582], [4.65, 5.314, 16.735], [4.667, 5.504, 11.979], [3.43, 4.708, 9.545], [6.863, 2.955, 7.645], [2.055, 2.389, 6.971], [5.182, 1.947, 9.424], [2.75, 7.075, 11.963], [10.346, 6.828, 7.829], [1.585, 2.335, 8.529], [8.13, 5.674, 8.923], [0.737, 0.967, 12.848], [7.399, 0.621, 11.23], [6.128, 1.401, 11.902], [6.619, 6.899, 6.02], [10.106, 1.586, 11.913], [-0.052, 1.601, 10.324], [6.673, 6.928, 10.65], [3.594, 10.123, 8.443], [2.75, 7.057, 6.183], [8.175, 4.749, 11.301], [5.964, 4.445, 10.064], [6.923, 9.577, 11.089], [6.418, 1.572, 5.442], [9.166, 7.465, 5.588], [8.748, 0.703, 12.071], [3.431, 10.082, 6.836], [10.021, 4.987, 6.077], [7.791, 7.989, 6.302], [2.642, 0.963, 6.472], [6.151, 4.342, 5.468], [6.517, 0.387, 7.787], [4.092, 6.766, 12.799], [0.399, 8.375, 12.29], [3.571, 9.693, 9.993], [4.808, 1.716, 10.989], [9.66, 3.036, 7.998], [7.2, 5.454, 10.23], [9.029, 7.041, 8.749], [10.364, 6.546, 6.218], [6.956, 3.012, 6.012], [6.589, 1.735, 8.672], [8.534, 3.008, 5.615], [9.867, 3.431, 6.423], [6.621, 0.325, 15.929], [5.969, 8.282, 11.124], [7.341, 9.453, 5.749], [5.371, 6.472, 23.184], [7.764, 8.221, 21.177], [2.564, -0.529, 23.132], [-0.396, 1.095, 19.06], [5.042, 1.222, 21.373], [9.18, -0.532, 21.662], [5.371, -0.528, 23.184], [2.514, 8.222, 21.175], [1.733, 4.983, 19.312], [2.823, 7.683, 17.035], [2.5, 1.823, 16.88], [2.933, 1.418, 18.945], [0.789, 3.204, 16.776], [6.515, 8.221, 22.762], [8.962, 6.544, 19.618], [5.071, 5.05, 18.555], [3.929, 6.472, 21.658], [2.335, 4.57, 17.542], [2.089, 8.428, 18.766], [2.588, 9.088, 13.493], [7.912, 9.032, 14.495], [5.042, 4.721, 21.372], [2.513, 1.222, 21.175], [0.122, -0.532, 23.188], [2.513, 4.725, 21.175], [1.375, -0.012, 19.022], [7.812, 2.972, 23.136], [8.383, 4.717, 18.938], [1.267, 4.718, 22.762], [5.371, 2.972, 23.186], [-0.208, 8.22, 21.374], [1.324, 4.643, 15.408], [6.516, 4.721, 22.763], [1.267, 1.219, 22.762], [-0.434, 4.561, 17.72], [6.516, 1.22, 22.763], [0.121, 2.969, 23.19], [2.562, 2.971, 23.13], [6.109, 9.331, 18.775], [9.099, 2.918, 19.591], [7.763, 1.222, 21.178], [8.703, 0.052, 15.689], [3.638, 6.16, 19.488], [2.563, 6.472, 23.134], [9.179, 6.469, 21.663], [3.93, 2.972, 21.658], [3.803, -0.744, 19.436], [1.16, 2.657, 18.892], [1.105, 6.815, 19.236], [2.888, 5.926, 15.989], [-0.209, 4.719, 21.376], [1.116, 7.115, 15.135], [2.219, 0.865, 14.696], [9.294, 3.89, 15.363], [-0.209, 1.22, 21.377], [-0.423, 5.8, 15.601], [3.834, 3.186, 19.501], [9.064, -0.578, 19.579], [0.123, 6.469, 23.187], [1.268, 8.218, 22.761], [9.179, 2.969, 21.663], [0.14, -0.26, 14.886], [7.812, 6.472, 23.137], [7.812, -0.53, 23.135], [6.725, 3.759, 18.183], [7.714, 8.178, 19.066], [3.931, -0.527, 21.659], [1.763, 8.978, 15.351], [5.042, 8.222, 21.372], [6.648, 6.326, 18.756], [7.763, 4.723, 21.177], [9.71, 1.351, 17.146], [5.525, -1.011, 14.625], [0.316, 2.215, 14.88], [5.267, 8.023, 12.646], [6.551, 2.027, 17.109], [8.696, 6.76, 14.583], [3.898, 6.539, 14.354], [9.874, 3.147, 12.378], [3.286, -0.384, 16.309], [9.821, 8.288, 17.206], [8.648, 9.038, 17.245], [0.556, 8.889, 17.229], [8.517, 1.73, 14.611], [9.654, 6.962, 17.138], [5.023, -0.373, 18.772], [9.465, 2.653, 14.842], [8.337, 7.864, 13.906], [4.874, 0.888, 18.29], [0.844, 0.98, 14.265], [2.73, 0.825, 15.959]]}, "run_times": ["melt and quench of 2 cells with the learned potential PET-MAD, 64 runs (163 atoms): 2,008 to 6,392 s each on 4 vCPUs (AMD EPYC, Intel Xeon).", "r²SCAN relaxation, 120 runs (163 atoms): 135 to 1,587 s each on 16 vCPUs (AMD EPYC, Intel Xeon).", "HSE06 single point, 3 runs (163 atoms): 745 to 1,022 s each on 16 vCPUs (Intel Xeon)."]}